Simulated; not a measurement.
{"formula": "Sc2CoZn", "space_group": "Cmcm", "property": "relaxed structure and formation energy", "method": {"name": "r²SCAN", "program": "dft", "known_error": "On magnetic metals in our tests, it missed measured formation enthalpies by 0.08 eV per atom and volumes by 2% on average. Its competing phases and elements may have used any of our builds. Put on one zero, their energies agreed within 0.13 meV per atom in nine of ten, but about one magnetic run in fifty ended in another state."}, "notes": ["A learned potential took the relaxation's first steps, and DFT finished it. No distortion of lower symmetry was looked for, except any that an order of spins or orbitals brings, so the crystal may be unstable against one.", "The hull is built from a list of measured and predicted phases of these elements, in the same method. Most of those were relaxed by a learned potential and then loosely by DFT, which in a few left the potential's cell as it was.", "In our tests the cohesive energies of 22 transition metals missed by 0.4 eV per atom on average, and a compound carries its elements' errors in proportion.", "The states at the Fermi level are averaged over about 0.1 eV.", "The formation energy is relative to hcp Sc (ferromagnetic in r²SCAN, unlike the real metal; the moments lower that metal by about 40 meV per Sc atom), ferromagnetic fcc Co (lower in r²SCAN than its usual form) and hcp Zn.", "r²SCAN puts the magnetic metals Cr, Fe and Co too low in energy beside many of their compounds, so one that has been made can seem unstable, most of all where that element is among its competing phases. In our tests, the formation energies of CoSb, Co₂P, Zr₂Co, HfCo₂, FeGe, FeSi and Cr₃Si lay about 0.1 to 0.2 eV per atom above measured ones, but those of Pt's alloys with Cr or Fe (CrPt₃, FePt, FePt₃ and Fe₃Pt) lay about as far below.", "r²SCAN can give a metal moments that are too large, or that the real one lacks, and can choose the wrong order."], "structure": {"cell": {"a": 6.465, "b": 9.258, "c": 4.586}, "sites": [["Sc", "8g", 0.2396, 0.1241, 0.25], ["Co", "4c", 0, 0.8731, 0.25], ["Zn", "4c", 0, 0.3739, 0.25]], "relaxed_in": "r²SCAN", "before_relaxation": {"source": "a calculated one from the Open Quantum Materials Database", "space_group": "Cmcm", "cell": {"a": 6.545, "b": 9.13, "c": 4.477}, "sites": [["Sc", "8g", 0.236, 0.1247, 0.25], ["Co", "4c", 0, 0.8753, 0.25], ["Zn", "4c", 0, 0.379, 0.25]]}}, "values": {"formation_energy_eV_per_atom": -0.342, "energy_above_hull_meV_per_atom": 35, "cohesive_energy_eV_per_atom": 3.91, "band_gap_eV": 0.0, "states_at_fermi_level_per_eV_per_atom": 0.49, "unenhanced_sommerfeld_coefficient_mJ_per_K2_per_mol_of_atoms": 1.15, "density_g_per_cm3": 5.18, "volume_Å3_per_atom": 17.15, "magnetic_order": "ferromagnetic", "kind_of_order_is_decided_in_this_method": true, "net_moment_μB_per_formula_unit": 0.52, "dimensions_of_bonding": 3, "is_polar": false, "nearest_neighbours_Å": {"Sc–Co": 2.77, "Sc–Zn": 2.78}, "neighbours": {"Sc": "4 Co (2 at 2.77, 1 at 2.79 and 1 at 2.85 Å), 4 Zn (1 at 2.78, 2 at 2.84 and 1 at 2.86 Å) and 6 Sc at 3.10 to 3.37 Å", "Co": "8 Sc (4 at 2.77, 2 at 2.79 and 2 at 2.85 Å) and 4 Zn (2 at 3.23 and 2 at 3.24 Å)", "Zn": "8 Sc (2 at 2.78, 4 at 2.84 and 2 at 2.86 Å), 4 Co (2 at 3.23 and 2 at 3.24 Å) and 2 Zn at 3.27 Å"}, "shortest_distances_of_other_pairs_Å": {"Co–Co": 3.28}, "lowest_mixture_of_other_formulas": [{"formula": "Sc3CoZn2", "space_group": "P4/mmm", "share_of_atoms": 0.5, "formation_energy_eV_per_atom": -0.385, "structure_is_from": "Alexandria"}, {"formula": "Sc3Co2Zn", "space_group": "P4/mmm", "share_of_atoms": 0.5, "formation_energy_eV_per_atom": -0.353, "structure_is_from": "OQMD"}], "energy_above_that_mixture_meV_per_atom": 28}, "notes_on_the_results": {"notes": ["The crystal lies 35 meV per atom above another structure of this formula, one from Alexandria in space group P4/mmm. That structure has a formation energy of −0.376 eV per atom and 17.1 Å³ per atom, and is listed with 4 atoms in its primitive cell. On its own mesh of k-points, that structure's gap is zero in r²SCAN."]}, "run_times": {"relaxation_and_ground_state": ["The learned potential PET-OMat, first guess at the structure, which DFT may not use (8 atoms): 7 s on 4 vCPUs (Intel Xeon).", "r²SCAN single point, 7 runs (8 atoms): from 6 s (72 k-points, spin-polarised) to 44 s (360 k-points, spin-polarised, light settings) on 4 vCPUs, summing to 2.9 min.", "r²SCAN single point, 11 runs (spin-polarised): from 9 s (16 atoms, 180 k-points, light settings) to 66 s (32 atoms, 168 k-points) on 16 vCPUs (AMD EPYC), summing to 3.7 min.", "r²SCAN relaxation, 4 runs (spin-polarised): from 12 s (8 atoms, 288 k-points, 6 steps) to 44 s (32 atoms, 72 k-points, 5 steps) on 16 vCPUs (AMD EPYC), summing to 1.8 min.", "r²SCAN single point with band energies (8 atoms, 672 k-points, bands at 260 k-points, spin-polarised): 14 s on 16 vCPUs (AMD EPYC).", "Together these used 1.7 vCPU-hours."]}}